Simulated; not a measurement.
{"formula": "LaYCuGa", "space_group": "F-43m", "property": "orbital make-up of the electronic states", "method": {"name": "r²SCAN, with Löwdin's projections of the states", "program": "our DFT code", "known_error": "In our tests on 61 crystals, our DFT code and VASP agreed within 0.05 eV on a centre and 1 point on a share nine times in ten, but another choice of orbitals often changes a share by 10 to 60% of itself, and typically moves a centre by 0.1 eV, or by 0.3 for an early metal's d and 0.7 for a metal's p."}, "notes": ["Our DFT code projects the states on free atoms' orbitals, made orthogonal by Löwdin's method, and our own script averages over energy, so counts and shares are approximate.", "A shell's centre is the mean energy of the middle 80% of its filled states, over all its element's atoms, and its marks are the means around their 10% and 90% points. Its count includes its share of the bonds, so a formally empty shell has one too.", "Energies are from the Fermi level, and states are counted down to −12 eV, or −17 for La 5d, Y 4d, Ga 4s and Ga 4p. A shell may have gaps between its marks, so its centre is a mean and needn't be a level. Weight in a distant band can pull a mark far out, and the centre too.", "Densities of states are of both spins, and are converged to about 5%, except beside narrow peaks and in dips. Those at the Fermi level are averaged over about 0.1 eV, so beside a steep edge they take in its tail.", "The rest of the states lies in shells that aren't named, such as most elements' outer s, or in no orbital, as between the atoms. Most metals' empty p shells aren't projected on, so their neighbours' counts and shares take in part of that weight.", "The d shells of La and Y are wide enough to take in part of the neighbours' states, so their weight in the filled states and at the Fermi level can be too high.", "The f shell of La is empty in the free atom, so its count is mixed in from other states, and its weight in the filled states and at the Fermi level depends much on the projection."], "values": {"filled_shells": {"La 5d": {"electrons_per_atom": 2.4, "centre_eV": -2.1, "lower_mark_eV": -5.0, "upper_mark_eV": -0.5}, "La 4f": {"electrons_per_atom": 0.2, "centre_eV": -1.28, "lower_mark_eV": -3.3, "upper_mark_eV": -0.3}, "Y 4d": {"electrons_per_atom": 1.8, "centre_eV": -1.95, "lower_mark_eV": -4.9, "upper_mark_eV": -0.4}, "Cu 3d": {"electrons_per_atom": 9.7, "centre_eV": -2.94, "lower_mark_eV": -3.1, "upper_mark_eV": -2.5}, "Ga 4s": {"electrons_per_atom": 1.2, "centre_eV": -6.1, "lower_mark_eV": -6.7, "upper_mark_eV": -3.8}, "Ga 4p": {"electrons_per_atom": 2.4, "centre_eV": -1.54, "lower_mark_eV": -3.6, "upper_mark_eV": -0.4}}, "states_at_the_fermi_level_per_eV_per_atom": 0.68, "mean_states_per_eV_per_atom_in_ranges_from_the_fermi_level": {"−1.5 to 0 eV": 0.68, "−0.3 to 0 eV": 0.44, "0 to 0.3 eV": 1.06, "0 to 1.5 eV": 0.91}, "shares_at_the_fermi_level_percent": {"Y 4d": 38, "La 5d": 38, "Ga 4p": 7, "Cu 3d": 6, "La 4f": 3, "Ga 4s": 1, "the rest": 7}, "states_at_the_fermi_level_per_eV_per_atom_of_its_element": {"La 5d": 1.03, "La 4f": 0.073, "Y 4d": 1.03, "Cu 3d": 0.17, "Ga 4s": 0.022, "Ga 4p": 0.19}}, "structure": {"cell": {"a": 7.274}, "sites": [["La", "4a", 0, 0, 0], ["Y", "4b", 0.5, 0.5, 0.5], ["Cu", "4c", 0.25, 0.25, 0.25], ["Ga", "4d", 0.75, 0.75, 0.75]], "relaxed_in": "r²SCAN", "starting_structure": "a calculated one from the Alexandria database"}, "ground_state": {"method": "r²SCAN", "program": "our DFT code", "energy_above_hull_meV_per_atom": 86, "magnetic_order": "none"}, "notes_on_the_results": {"notes": ["Within 1.5 eV of the Fermi level the density of states, per eV and atom and averaged over about 0.1 eV, is highest (1.76) at +1.15 eV. Within 1.5 eV of the Fermi level it is lowest (0.28) at +0.75 eV."]}, "run_times": {"this_property": ["Our DFT code, r²SCAN single point with density of states (4 atoms, 9×9×9 k-mesh, 16×16×16 k-mesh for the density of states): 25 s on 4 vCPUs (AMD EPYC)."]}}